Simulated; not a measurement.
{"material": "amorphous Sn₂Ta₂O₉ on GaN", "family": "amorphous insulators on GaN and silicon carbide", "design": {"channel": "GaN", "host": "Ta", "guest": "Sn", "share": 0.5, "nitrogen": 0}, "what": "one periodic stack of amorphous Sn₂Ta₂O₉ and GaN(0001), with two interfaces", "formula": "Ga120Sn16Ta16H18N120O81", "method": "Quenched from the melt with the learned potential PET-MAD, and partly relaxed in r²SCAN with the channel's inner planes held. The barriers use this stack's line-up, HSE06 edges for the channel, and dielectric-dependent PBE0 edges for the vibrating glass. The channel is two mirrored halves, whose backs are capped with hydrogen and face each other across a gap.", "check_against_measurements": {"summary": "Barriers for holes were compared with 18 photoemission values from three groups, mostly of simple oxides on GaN. A change of insulator within one group's values was 0.63 eV off, against 1.03 eV for predicting no change, but among the metal oxides alone it was hardly better than predicting no change. Barriers for electrons failed the same check (1.6 eV off, no better than no change), and oxynitrides, the interface's own dipole and the other properties are unchecked.", "properties": {"barrier for holes": {"bar": "missed, with an error in a change of 0.63 eV, where 0.5 was allowed and predicting no change gives 1.03", "least_change_taken_as_resolved": "0.65 eV"}}, "failed": {"barrier for electrons": "an error in a change of 1.63 eV, against a bar of 0.50 and 1.60 for predicting no change"}}, "known_limit": "Against 12 measured cases on GaN and SiC, ten of this method's conduction edges were within about 0.8 eV, as often high as low. MgO's was about 3 eV too low, and that of an oxide of Al and Ti 1.5 eV too high. So a change in the barrier for electrons between insulators was no better than predicting none.", "caveats": ["By our own rule, a cell is partly crystallised if its cations' strongest Bragg peak is over half a perfect crystal's. Glassy ones have 0.15 to 0.4 of it, and some lie between.", "The hybrid's gaps of these glasses can miss those of real films by about 2 eV either way. Silica's is 9.9 eV against a measured 8.9 (Afanas'ev and Stesmans, 2000), and MgO's barriers on GaN are 2.3 eV for holes and 0.1 for electrons, against a measured 1.2 and 2.8 (Supardan and colleagues, 2019)."], "against_photoemission": "This very pair wasn't compared. In the check's Ta₂O₅ on GaN, the insulator's conduction edge over the channel's valence edge is 0.78 eV above one group's measured value, and the barrier for holes is 0.44 eV above one group's measured value. This design may miss by another amount.", "quench_ps": 13.8, "partly_crystallised": false, "strongest_bragg_peak_of_the_cations": 0.348, "barriers_ev": {"electrons": 0.08, "holes": 1.341}, "r2scan_gap_at_one_k_point_ev": 2.045, "largest_force_left_ev_angstrom": 0.069, "structure_from_learned_potential": {"lattice_angstrom": [[9.567, 5.524, 0.0], [-9.567, 5.524, 0.0], [0.0, 0.0, 46.351]], "sites_fractional": [["Ga", 0.9998, 0.503, 0.6043], ["Ga", 0.1662, 0.8387, 0.6054], ["Ga", 0.0003, 0.0049, 0.605], ["Ga", 0.1667, 0.3351, 0.6034], ["Ga", 0.3345, 0.6706, 0.6035], ["Ga", 0.3335, 0.1714, 0.6058], ["Ga", 0.5023, 0.5069, 0.6066], ["Ga", 0.6667, 0.8344, 0.6056], ["Ga", 0.499, 0.0047, 0.6041], ["Ga", 0.6671, 0.3367, 0.6033], ["Ga", 0.8344, 0.6716, 0.6062], ["Ga", 0.8284, 0.168, 0.6037], ["N", 0.1666, 0.6719, 0.5913], ["N", 0.3318, 0.0041, 0.591], ["N", 0.1669, 0.1695, 0.5912], ["N", 0.3331, 0.5021, 0.5909], ["N", 0.5014, 0.8374, 0.5918], ["N", 0.4992, 0.3378, 0.592], ["N", 0.6691, 0.6704, 0.5912], ["N", 0.8329, 0.002, 0.5913], ["N", 0.6642, 0.1684, 0.5896], ["N", 0.8354, 0.506, 0.5915], ["N", 0.9996, 0.8378, 0.5917], ["N", 0.9984, 0.3344, 0.5912], ["Ga", 0.1666, 0.6677, 0.5493], ["Ga", 0.3329, 0.0006, 0.5493], ["Ga", 0.1668, 0.1665, 0.5491], ["Ga", 0.334, 0.5002, 0.5492], ["Ga", 0.5009, 0.8342, 0.5494], ["Ga", 0.4994, 0.334, 0.5497], ["Ga", 0.6671, 0.667, 0.5496], ["Ga", 0.8332, 0.9997, 0.5494], ["Ga", 0.6662, 0.1666, 0.5485], ["Ga", 0.8337, 0.5014, 0.5493], ["Ga", 0.9997, 0.8336, 0.5496], ["Ga", 0.9996, 0.3332, 0.549], ["N", 0.0, 0.5, 0.5355], ["N", 0.1667, 0.8333, 0.5355], ["N", 0.0, 0.0, 0.5355], ["N", 0.1667, 0.3333, 0.5355], ["N", 0.3333, 0.6667, 0.5355], ["N", 0.3333, 0.1667, 0.5355], ["N", 0.5, 0.5, 0.5355], ["N", 0.6667, 0.8333, 0.5355], ["N", 0.5, 0.0, 0.5355], ["N", 0.6667, 0.3333, 0.5355], ["N", 0.8333, 0.6667, 0.5355], ["N", 0.8333, 0.1667, 0.5355], ["Ga", 0.0, 0.5, 0.4933], ["Ga", 0.1667, 0.8333, 0.4933], ["Ga", 0.0, 0.0, 0.4933], ["Ga", 0.1667, 0.3333, 0.4933], ["Ga", 0.3333, 0.6667, 0.4933], ["Ga", 0.3333, 0.1667, 0.4933], ["Ga", 0.5, 0.5, 0.4933], ["Ga", 0.6667, 0.8333, 0.4933], ["Ga", 0.5, 0.0, 0.4933], ["Ga", 0.6667, 0.3333, 0.4933], ["Ga", 0.8333, 0.6667, 0.4933], ["Ga", 0.8333, 0.1667, 0.4933], ["N", 0.1667, 0.6667, 0.4795], ["N", 0.3333, 1.0, 0.4795], ["N", 0.1667, 0.1667, 0.4795], ["N", 0.3333, 0.5, 0.4795], ["N", 0.5, 0.8333, 0.4795], ["N", 0.5, 0.3333, 0.4795], ["N", 0.6667, 0.6667, 0.4795], ["N", 0.8333, 1.0, 0.4795], ["N", 0.6667, 0.1667, 0.4795], ["N", 0.8333, 0.5, 0.4795], ["N", 0.0, 0.8333, 0.4795], ["N", 1.0, 0.3333, 0.4795], ["Ga", 0.1667, 0.6667, 0.4372], ["Ga", 0.3333, 1.0, 0.4372], ["Ga", 0.1667, 0.1667, 0.4372], ["Ga", 0.3333, 0.5, 0.4372], ["Ga", 0.5, 0.8333, 0.4372], ["Ga", 0.5, 0.3333, 0.4372], ["Ga", 0.6667, 0.6667, 0.4372], ["Ga", 0.8333, 1.0, 0.4372], ["Ga", 0.6667, 0.1667, 0.4372], ["Ga", 0.8333, 0.5, 0.4372], ["Ga", 0.0, 0.8333, 0.4372], ["Ga", 1.0, 0.3333, 0.4372], ["N", 0.0, 0.5, 0.4234], ["N", 0.1667, 0.8333, 0.4234], ["N", 0.0, 0.0, 0.4234], ["N", 0.1667, 0.3333, 0.4234], ["N", 0.3333, 0.6667, 0.4234], ["N", 0.3333, 0.1667, 0.4234], ["N", 0.5, 0.5, 0.4234], ["N", 0.6667, 0.8333, 0.4234], ["N", 0.5, 0.0, 0.4234], ["N", 0.6667, 0.3333, 0.4234], ["N", 0.8333, 0.6667, 0.4234], ["N", 0.8333, 0.1667, 0.4234], ["Ga", 0.0, 0.5, 0.3812], ["Ga", 0.1667, 0.8333, 0.3812], ["Ga", 0.0, 0.0, 0.3812], ["Ga", 0.1667, 0.3333, 0.3812], ["Ga", 0.3333, 0.6667, 0.3812], ["Ga", 0.3333, 0.1667, 0.3812], ["Ga", 0.5, 0.5, 0.3812], ["Ga", 0.6667, 0.8333, 0.3812], ["Ga", 0.5, 0.0, 0.3812], ["Ga", 0.6667, 0.3333, 0.3812], ["Ga", 0.8333, 0.6667, 0.3812], ["Ga", 0.8333, 0.1667, 0.3812], ["N", 0.1667, 0.6667, 0.3674], ["N", 0.3333, 1.0, 0.3674], ["N", 0.1667, 0.1667, 0.3674], ["N", 0.3333, 0.5, 0.3674], ["N", 0.5, 0.8333, 0.3674], ["N", 0.5, 0.3333, 0.3674], ["N", 0.6667, 0.6667, 0.3674], ["N", 0.8333, 1.0, 0.3674], ["N", 0.6667, 0.1667, 0.3674], ["N", 0.8333, 0.5, 0.3674], ["N", 0.0, 0.8333, 0.3674], ["N", 1.0, 0.3333, 0.3674], ["H", 0.3333, 1.0, 0.3454], ["H", 0.1667, 0.1667, 0.3454], ["H", 0.3333, 0.5, 0.3454], ["H", 0.5, 0.8333, 0.3454], ["H", 0.6667, 0.6667, 0.3454], ["H", 0.6667, 0.1667, 0.3454], ["H", 0.8333, 0.5, 0.3454], ["H", 0.0, 0.8333, 0.3454], ["H", 1.0, 0.3333, 0.3454], ["Ga", 0.0041, 0.4986, 0.9998], ["Ga", 0.1714, 0.8342, 0.9989], ["Ga", 0.0033, 0.999, 0.0005], ["Ga", 0.1741, 0.3367, 0.0006], ["Ga", 0.3417, 0.6681, 0.0007], ["Ga", 0.3381, 0.1656, 0.0007], ["Ga", 0.505, 0.4982, 0.0009], ["Ga", 0.6747, 0.8367, 1.0], ["Ga", 0.5041, 0.9985, 0.9983], ["Ga", 0.6691, 0.3334, 0.0001], ["Ga", 0.8389, 0.6653, 0.999], ["Ga", 0.8397, 0.1655, 0.9997], ["N", 0.1713, 0.6655, 0.0129], ["N", 0.3379, 0.9994, 0.0137], ["N", 0.171, 0.1675, 0.0133], ["N", 0.34, 0.5008, 0.0148], ["N", 0.5068, 0.8348, 0.0144], ["N", 0.5042, 0.3326, 0.0149], ["N", 0.6725, 0.6669, 0.0128], ["N", 0.8388, 0.001, 0.0149], ["N", 0.6722, 0.1679, 0.0127], ["N", 0.8375, 0.4992, 0.0136], ["N", 0.0029, 0.8313, 0.014], ["N", 0.0054, 0.3341, 0.014], ["Ga", 0.1672, 0.6666, 0.0554], ["Ga", 0.3341, 0.9995, 0.0555], ["Ga", 0.1671, 0.1667, 0.0557], ["Ga", 0.3342, 0.5003, 0.0563], ["Ga", 0.5012, 0.8341, 0.0558], ["Ga", 0.5005, 0.3332, 0.0563], ["Ga", 0.6679, 0.6671, 0.0554], ["Ga", 0.8339, 0.0002, 0.0562], ["Ga", 0.6672, 0.1666, 0.0552], ["Ga", 0.8338, 0.5, 0.0556], ["Ga", 0.0004, 0.8329, 0.0556], ["Ga", 0.0005, 0.3334, 0.0558], ["N", 0.0, 0.5, 0.0698], ["N", 0.1667, 0.8333, 0.0698], ["N", 0.0, 0.0, 0.0698], ["N", 0.1667, 0.3333, 0.0698], ["N", 0.3333, 0.6667, 0.0698], ["N", 0.3333, 0.1667, 0.0698], ["N", 0.5, 0.5, 0.0698], ["N", 0.6667, 0.8333, 0.0698], ["N", 0.5, 0.0, 0.0698], ["N", 0.6667, 0.3333, 0.0698], ["N", 0.8333, 0.6667, 0.0698], ["N", 0.8333, 0.1667, 0.0698], ["Ga", 0.0, 0.5, 0.1121], ["Ga", 0.1667, 0.8333, 0.1121], ["Ga", 0.0, 0.0, 0.1121], ["Ga", 0.1667, 0.3333, 0.1121], ["Ga", 0.3333, 0.6667, 0.1121], ["Ga", 0.3333, 0.1667, 0.1121], ["Ga", 0.5, 0.5, 0.1121], ["Ga", 0.6667, 0.8333, 0.1121], ["Ga", 0.5, 0.0, 0.1121], ["Ga", 0.6667, 0.3333, 0.1121], ["Ga", 0.8333, 0.6667, 0.1121], ["Ga", 0.8333, 0.1667, 0.1121], ["N", 0.1667, 0.6667, 0.1259], ["N", 0.3333, 1.0, 0.1259], ["N", 0.1667, 0.1667, 0.1259], ["N", 0.3333, 0.5, 0.1259], ["N", 0.5, 0.8333, 0.1259], ["N", 0.5, 0.3333, 0.1259], ["N", 0.6667, 0.6667, 0.1259], ["N", 0.8333, 1.0, 0.1259], ["N", 0.6667, 0.1667, 0.1259], ["N", 0.8333, 0.5, 0.1259], ["N", 0.0, 0.8333, 0.1259], ["N", 1.0, 0.3333, 0.1259], ["Ga", 0.1667, 0.6667, 0.1681], ["Ga", 0.3333, 1.0, 0.1681], ["Ga", 0.1667, 0.1667, 0.1681], ["Ga", 0.3333, 0.5, 0.1681], ["Ga", 0.5, 0.8333, 0.1681], ["Ga", 0.5, 0.3333, 0.1681], ["Ga", 0.6667, 0.6667, 0.1681], ["Ga", 0.8333, 1.0, 0.1681], ["Ga", 0.6667, 0.1667, 0.1681], ["Ga", 0.8333, 0.5, 0.1681], ["Ga", 0.0, 0.8333, 0.1681], ["Ga", 1.0, 0.3333, 0.1681], ["N", 0.0, 0.5, 0.1819], ["N", 0.1667, 0.8333, 0.1819], ["N", 0.0, 0.0, 0.1819], ["N", 0.1667, 0.3333, 0.1819], ["N", 0.3333, 0.6667, 0.1819], ["N", 0.3333, 0.1667, 0.1819], ["N", 0.5, 0.5, 0.1819], ["N", 0.6667, 0.8333, 0.1819], ["N", 0.5, 0.0, 0.1819], ["N", 0.6667, 0.3333, 0.1819], ["N", 0.8333, 0.6667, 0.1819], ["N", 0.8333, 0.1667, 0.1819], ["Ga", 0.0, 0.5, 0.2241], ["Ga", 0.1667, 0.8333, 0.2241], ["Ga", 0.0, 0.0, 0.2241], ["Ga", 0.1667, 0.3333, 0.2241], ["Ga", 0.3333, 0.6667, 0.2241], ["Ga", 0.3333, 0.1667, 0.2241], ["Ga", 0.5, 0.5, 0.2241], ["Ga", 0.6667, 0.8333, 0.2241], ["Ga", 0.5, 0.0, 0.2241], ["Ga", 0.6667, 0.3333, 0.2241], ["Ga", 0.8333, 0.6667, 0.2241], ["Ga", 0.8333, 0.1667, 0.2241], ["N", 0.1667, 0.6667, 0.2379], ["N", 0.3333, 1.0, 0.2379], ["N", 0.1667, 0.1667, 0.2379], ["N", 0.3333, 0.5, 0.2379], ["N", 0.5, 0.8333, 0.2379], ["N", 0.5, 0.3333, 0.2379], ["N", 0.6667, 0.6667, 0.2379], ["N", 0.8333, 1.0, 0.2379], ["N", 0.6667, 0.1667, 0.2379], ["N", 0.8333, 0.5, 0.2379], ["N", 0.0, 0.8333, 0.2379], ["N", 1.0, 0.3333, 0.2379], ["H", 0.3333, 1.0, 0.2599], ["H", 0.1667, 0.1667, 0.2599], ["H", 0.3333, 0.5, 0.2599], ["H", 0.5, 0.8333, 0.2599], ["H", 0.6667, 0.6667, 0.2599], ["H", 0.6667, 0.1667, 0.2599], ["H", 0.8333, 0.5, 0.2599], ["H", 0.0, 0.8333, 0.2599], ["H", 1.0, 0.3333, 0.2599], ["O", 0.9827, 0.171, 0.6911], ["O", 0.3987, 0.8509, 0.9064], ["Sn", 0.4773, 0.4091, 0.7166], ["Sn", 0.0007, 0.8246, 0.6735], ["O", 0.6315, 0.858, 0.8409], ["Sn", 0.0234, 0.3296, 0.9366], ["O", 0.6977, 0.8642, 0.9607], ["O", 0.8265, 0.0335, 0.7393], ["O", 0.6945, 0.1905, 0.7433], ["O", 0.8232, 0.1907, 0.849], ["O", 0.5501, 0.5878, 0.8107], ["Ta", 0.8578, 0.2066, 0.722], ["O", 0.9806, 0.4675, 0.9594], ["O", 0.1661, 0.8637, 0.645], ["O", 0.4076, 0.0256, 0.7712], ["O", 0.4317, 0.1498, 0.9087], ["O", 0.027, 0.4985, 0.6437], ["O", 0.5049, 0.1643, 0.6881], ["O", 0.2008, 0.4824, 0.9128], ["Ta", 0.7947, 0.4128, 0.8097], ["O", 0.846, 0.599, 0.7994], ["O", 0.8809, 0.1639, 0.9612], ["O", 0.8906, 0.3586, 0.9088], ["O", 0.5596, 0.0939, 0.8654], ["O", 0.7002, 0.9858, 0.9128], ["Sn", 0.6566, 0.6642, 0.6712], ["O", 0.9688, 0.7721, 0.8489], ["Sn", 0.2974, 0.8221, 0.7847], ["Sn", 0.9959, 0.1998, 0.8249], ["Ta", 0.0807, 0.7476, 0.8741], ["O", 0.6686, 0.3799, 0.9066], ["O", 0.5105, 0.9913, 0.9597], ["O", 0.4952, 0.478, 0.9609], ["Sn", 0.0212, 0.8346, 0.9375], ["O", 0.5077, 0.5352, 0.6446], ["O", 0.1684, 0.0158, 0.6891], ["O", 0.1276, 0.3081, 0.794], ["O", 0.0156, 0.7082, 0.7034], ["Ta", 0.0046, 0.8854, 0.8132], ["Ta", 0.3754, 0.5182, 0.9357], ["O", 0.9593, 0.4186, 0.8012], ["O", 0.2994, 0.642, 0.799], ["O", 0.3648, 0.1889, 0.9616], ["Ta", 0.5569, 0.1989, 0.7645], ["O", 0.2954, 0.5185, 0.7472], ["Sn", 0.1964, 0.4958, 0.8705], ["Sn", 0.8222, 0.0031, 0.6687], ["O", 0.897, 0.8739, 0.9123], ["O", 0.995, 0.346, 0.7429], ["Sn", 0.6503, 0.0415, 0.8282], ["O", 0.6767, 0.8357, 0.6455], ["Sn", 0.8377, 0.4886, 0.9345], ["O", 0.8238, 0.3194, 0.6934], ["O", 0.1253, 0.6517, 0.761], ["O", 0.7666, 0.4124, 0.8488], ["Ta", 0.8166, 0.923, 0.7707], ["Ta", 0.178, 0.5071, 0.6619], ["Sn", 0.1336, 0.47, 0.7748], ["O", 0.0034, 0.9796, 0.7763], ["Ta", 0.3739, 0.9811, 0.8887], ["O", 0.1952, 0.3774, 0.9612], ["Sn", 0.1659, 0.1857, 0.6726], ["O", 0.9698, 0.6571, 0.9087], ["O", 0.663, 0.3563, 0.9599], ["O", 0.3814, 0.6163, 0.8546], ["O", 0.6862, 0.3219, 0.6416], ["O", 0.8574, 0.6556, 0.9587], ["O", 0.4817, 0.0215, 0.6434], ["O", 0.2995, 0.3458, 0.6964], ["O", 0.6987, 0.0518, 0.6921], ["O", 0.2651, 0.8766, 0.8566], ["O", 0.0454, 0.0482, 0.8319], ["Sn", 0.1826, 0.7175, 0.7201], ["O", 0.1736, 0.9069, 0.9022], ["O", 0.6538, 0.2042, 0.8036], ["O", 0.4996, 0.673, 0.9157], ["O", 0.3105, 0.1618, 0.6457], ["O", 0.1528, 0.8609, 0.8011], ["O", 0.8347, 0.8431, 0.689], ["O", 0.0004, 0.0245, 0.6457], ["O", 0.377, 0.7937, 0.743], ["O", 0.1135, 0.3093, 0.8574], ["O", 0.3112, 0.874, 0.6941], ["O", 0.7915, 0.1408, 0.6426], ["O", 0.4638, 0.8872, 0.812], ["O", 0.644, 0.3993, 0.7809], ["Ta", 0.8593, 0.0021, 0.9313], ["Ta", 0.342, 0.0171, 0.6699], ["O", 0.3958, 0.3805, 0.9131], ["O", 0.8411, 0.6904, 0.6462], ["O", 0.177, 0.5574, 0.6993], ["O", 0.5338, 0.5337, 0.7522], ["O", 0.3824, 0.6706, 0.9619], ["Ta", 0.6761, 0.1986, 0.6697], ["Sn", 0.5316, 0.8518, 0.9374], ["Sn", 0.7366, 0.2723, 0.8796], ["O", 0.9979, 0.1667, 0.9136], ["O", 0.5257, 0.6795, 0.7047], ["O", 0.6478, 0.5091, 0.6946], ["O", 0.8031, 0.7962, 0.8059], ["O", 0.993, 0.9789, 0.9613], ["O", 0.3186, 0.6558, 0.6433], ["Ta", 0.4819, 0.7099, 0.8222], ["O", 0.1681, 0.8332, 0.9601], ["O", 0.8144, 0.0581, 0.8007], ["O", 0.1679, 0.3383, 0.6449], ["Ta", 0.6865, 0.6084, 0.7824], ["Ta", 0.4891, 0.3043, 0.9343], ["Ta", 0.466, 0.6788, 0.7424], ["O", 0.7843, 0.7452, 0.7535], ["O", 0.4632, 0.2525, 0.7388], ["O", 0.5908, 0.7874, 0.7741], ["O", 0.0923, 0.5922, 0.862]]}, "structure_after_r2scan": {"lattice_angstrom": [[9.567, 5.524, 0.0], [-9.567, 5.524, 0.0], [0.0, 0.0, 46.351]], "sites_fractional": [["Ga", 0.9979, 0.5014, 0.6046], ["Ga", 0.1631, 0.8364, 0.6055], ["Ga", 0.9969, 0.0023, 0.6051], ["Ga", 0.1636, 0.3328, 0.6034], ["Ga", 0.3319, 0.6686, 0.604], ["Ga", 0.3303, 0.1691, 0.6061], ["Ga", 0.4992, 0.5044, 0.6067], ["Ga", 0.6637, 0.8321, 0.6056], ["Ga", 0.496, 0.0025, 0.6043], ["Ga", 0.6651, 0.3349, 0.6036], ["Ga", 0.831, 0.6694, 0.6064], ["Ga", 0.8255, 0.1657, 0.6039], ["N", 0.1647, 0.6703, 0.5915], ["N", 0.3291, 0.0023, 0.5913], ["N", 0.1638, 0.1672, 0.5914], ["N", 0.3303, 0.5003, 0.5911], ["N", 0.4986, 0.8356, 0.592], ["N", 0.4967, 0.3355, 0.5922], ["N", 0.666, 0.6682, 0.5913], ["N", 0.8301, 1.0, 0.5914], ["N", 0.6614, 0.1663, 0.5898], ["N", 0.8335, 0.5043, 0.5918], ["N", 0.9968, 0.8358, 0.5918], ["N", 0.9955, 0.3324, 0.5914], ["Ga", 0.1665, 0.6676, 0.5493], ["Ga", 0.3326, 0.0004, 0.5494], ["Ga", 0.1665, 0.1664, 0.5492], ["Ga", 0.3337, 0.5001, 0.5492], ["Ga", 0.5004, 0.834, 0.5494], ["Ga", 0.4991, 0.3337, 0.5498], ["Ga", 0.6668, 0.6667, 0.5496], ["Ga", 0.8329, 0.9996, 0.5494], ["Ga", 0.6658, 0.1664, 0.5486], ["Ga", 0.8336, 0.5013, 0.5494], ["Ga", 0.9994, 0.8334, 0.5496], ["Ga", 0.9993, 0.3331, 0.5491], ["N", 0.0, 0.5, 0.5355], ["N", 0.1667, 0.8333, 0.5355], ["N", 0.0, 0.0, 0.5355], ["N", 0.1667, 0.3333, 0.5355], ["N", 0.3333, 0.6667, 0.5355], ["N", 0.3333, 0.1667, 0.5355], ["N", 0.5, 0.5, 0.5355], ["N", 0.6667, 0.8333, 0.5355], ["N", 0.5, 0.0, 0.5355], ["N", 0.6667, 0.3333, 0.5355], ["N", 0.8333, 0.6667, 0.5355], ["N", 0.8333, 0.1667, 0.5355], ["Ga", 0.0, 0.5, 0.4933], ["Ga", 0.1667, 0.8333, 0.4933], ["Ga", 0.0, 0.0, 0.4933], ["Ga", 0.1667, 0.3333, 0.4933], ["Ga", 0.3333, 0.6667, 0.4933], ["Ga", 0.3333, 0.1667, 0.4933], ["Ga", 0.5, 0.5, 0.4933], ["Ga", 0.6667, 0.8333, 0.4933], ["Ga", 0.5, 0.0, 0.4933], ["Ga", 0.6667, 0.3333, 0.4933], ["Ga", 0.8333, 0.6667, 0.4933], ["Ga", 0.8333, 0.1667, 0.4933], ["N", 0.1667, 0.6667, 0.4795], ["N", 0.3333, 1.0, 0.4795], ["N", 0.1667, 0.1667, 0.4795], ["N", 0.3333, 0.5, 0.4795], ["N", 0.5, 0.8333, 0.4795], ["N", 0.5, 0.3333, 0.4795], ["N", 0.6667, 0.6667, 0.4795], ["N", 0.8333, 1.0, 0.4795], ["N", 0.6667, 0.1667, 0.4795], ["N", 0.8333, 0.5, 0.4795], ["N", 0.0, 0.8333, 0.4795], ["N", 1.0, 0.3333, 0.4795], ["Ga", 0.1667, 0.6667, 0.4372], ["Ga", 0.3333, 1.0, 0.4372], ["Ga", 0.1667, 0.1667, 0.4372], ["Ga", 0.3333, 0.5, 0.4372], ["Ga", 0.5, 0.8333, 0.4372], ["Ga", 0.5, 0.3333, 0.4372], ["Ga", 0.6667, 0.6667, 0.4372], ["Ga", 0.8333, 1.0, 0.4372], ["Ga", 0.6667, 0.1667, 0.4372], ["Ga", 0.8333, 0.5, 0.4372], ["Ga", 0.0, 0.8333, 0.4372], ["Ga", 1.0, 0.3333, 0.4372], ["N", 0.0, 0.5, 0.4234], ["N", 0.1667, 0.8333, 0.4234], ["N", 0.0, 0.0, 0.4234], ["N", 0.1667, 0.3333, 0.4234], ["N", 0.3333, 0.6667, 0.4234], ["N", 0.3333, 0.1667, 0.4234], ["N", 0.5, 0.5, 0.4234], ["N", 0.6667, 0.8333, 0.4234], ["N", 0.5, 0.0, 0.4234], ["N", 0.6667, 0.3333, 0.4234], ["N", 0.8333, 0.6667, 0.4234], ["N", 0.8333, 0.1667, 0.4234], ["Ga", 0.0, 0.5, 0.3812], ["Ga", 0.1667, 0.8333, 0.3812], ["Ga", 0.0, 0.0, 0.3812], ["Ga", 0.1667, 0.3333, 0.3812], ["Ga", 0.3333, 0.6667, 0.3812], ["Ga", 0.3333, 0.1667, 0.3812], ["Ga", 0.5, 0.5, 0.3812], ["Ga", 0.6667, 0.8333, 0.3812], ["Ga", 0.5, 0.0, 0.3812], ["Ga", 0.6667, 0.3333, 0.3812], ["Ga", 0.8333, 0.6667, 0.3812], ["Ga", 0.8333, 0.1667, 0.3812], ["N", 0.1667, 0.6667, 0.3674], ["N", 0.3333, 1.0, 0.3674], ["N", 0.1667, 0.1667, 0.3674], ["N", 0.3333, 0.5, 0.3674], ["N", 0.5, 0.8333, 0.3674], ["N", 0.5, 0.3333, 0.3674], ["N", 0.6667, 0.6667, 0.3674], ["N", 0.8333, 1.0, 0.3674], ["N", 0.6667, 0.1667, 0.3674], ["N", 0.8333, 0.5, 0.3674], ["N", 0.0, 0.8333, 0.3674], ["N", 1.0, 0.3333, 0.3674], ["H", 0.3333, 1.0, 0.3454], ["H", 0.1667, 0.1667, 0.3454], ["H", 0.3333, 0.5, 0.3454], ["H", 0.5, 0.8333, 0.3454], ["H", 0.6667, 0.6667, 0.3454], ["H", 0.6667, 0.1667, 0.3454], ["H", 0.8333, 0.5, 0.3454], ["H", 0.0, 0.8333, 0.3454], ["H", 1.0, 0.3333, 0.3454], ["Ga", 0.0013, 0.4968, 0.0], ["Ga", 0.1688, 0.8323, 0.9992], ["Ga", 0.0005, 0.9968, 0.0008], ["Ga", 0.172, 0.3356, 0.0009], ["Ga", 0.3393, 0.6664, 0.0008], ["Ga", 0.3358, 0.164, 0.0013], ["Ga", 0.5025, 0.4967, 0.0009], ["Ga", 0.6722, 0.8354, 0.0002], ["Ga", 0.502, 0.9969, 0.9987], ["Ga", 0.6665, 0.3319, 0.0006], ["Ga", 0.8366, 0.6637, 0.9994], ["Ga", 0.8375, 0.1637, 0.0003], ["N", 0.1692, 0.6638, 0.0129], ["N", 0.3358, 0.9976, 0.0138], ["N", 0.1685, 0.166, 0.0133], ["N", 0.3382, 0.4996, 0.0148], ["N", 0.5046, 0.833, 0.0144], ["N", 0.502, 0.3316, 0.015], ["N", 0.6703, 0.6655, 0.0128], ["N", 0.8366, 0.9992, 0.015], ["N", 0.6702, 0.1665, 0.0128], ["N", 0.8353, 0.4976, 0.0137], ["N", 0.0009, 0.8299, 0.0141], ["N", 0.0035, 0.3328, 0.0141], ["Ga", 0.167, 0.6665, 0.0554], ["Ga", 0.3338, 0.9993, 0.0557], ["Ga", 0.1667, 0.1666, 0.0558], ["Ga", 0.3341, 0.5002, 0.0564], ["Ga", 0.5009, 0.8338, 0.0559], ["Ga", 0.5004, 0.3333, 0.0565], ["Ga", 0.6675, 0.667, 0.0555], ["Ga", 0.8336, 0.9999, 0.0563], ["Ga", 0.6669, 0.1663, 0.0553], ["Ga", 0.8336, 0.4999, 0.0558], ["Ga", 0.0001, 0.8327, 0.0558], ["Ga", 0.0003, 0.3333, 0.056], ["N", 0.0, 0.5, 0.0698], ["N", 0.1667, 0.8333, 0.0698], ["N", 0.0, 0.0, 0.0698], ["N", 0.1667, 0.3333, 0.0698], ["N", 0.3333, 0.6667, 0.0698], ["N", 0.3333, 0.1667, 0.0698], ["N", 0.5, 0.5, 0.0698], ["N", 0.6667, 0.8333, 0.0698], ["N", 0.5, 0.0, 0.0698], ["N", 0.6667, 0.3333, 0.0698], ["N", 0.8333, 0.6667, 0.0698], ["N", 0.8333, 0.1667, 0.0698], ["Ga", 0.0, 0.5, 0.1121], ["Ga", 0.1667, 0.8333, 0.1121], ["Ga", 0.0, 0.0, 0.1121], ["Ga", 0.1667, 0.3333, 0.1121], ["Ga", 0.3333, 0.6667, 0.1121], ["Ga", 0.3333, 0.1667, 0.1121], ["Ga", 0.5, 0.5, 0.1121], ["Ga", 0.6667, 0.8333, 0.1121], ["Ga", 0.5, 0.0, 0.1121], ["Ga", 0.6667, 0.3333, 0.1121], ["Ga", 0.8333, 0.6667, 0.1121], ["Ga", 0.8333, 0.1667, 0.1121], ["N", 0.1667, 0.6667, 0.1259], ["N", 0.3333, 1.0, 0.1259], ["N", 0.1667, 0.1667, 0.1259], ["N", 0.3333, 0.5, 0.1259], ["N", 0.5, 0.8333, 0.1259], ["N", 0.5, 0.3333, 0.1259], ["N", 0.6667, 0.6667, 0.1259], ["N", 0.8333, 1.0, 0.1259], ["N", 0.6667, 0.1667, 0.1259], ["N", 0.8333, 0.5, 0.1259], ["N", 0.0, 0.8333, 0.1259], ["N", 1.0, 0.3333, 0.1259], ["Ga", 0.1667, 0.6667, 0.1681], ["Ga", 0.3333, 1.0, 0.1681], ["Ga", 0.1667, 0.1667, 0.1681], ["Ga", 0.3333, 0.5, 0.1681], ["Ga", 0.5, 0.8333, 0.1681], ["Ga", 0.5, 0.3333, 0.1681], ["Ga", 0.6667, 0.6667, 0.1681], ["Ga", 0.8333, 1.0, 0.1681], ["Ga", 0.6667, 0.1667, 0.1681], ["Ga", 0.8333, 0.5, 0.1681], ["Ga", 0.0, 0.8333, 0.1681], ["Ga", 1.0, 0.3333, 0.1681], ["N", 0.0, 0.5, 0.1819], ["N", 0.1667, 0.8333, 0.1819], ["N", 0.0, 0.0, 0.1819], ["N", 0.1667, 0.3333, 0.1819], ["N", 0.3333, 0.6667, 0.1819], ["N", 0.3333, 0.1667, 0.1819], ["N", 0.5, 0.5, 0.1819], ["N", 0.6667, 0.8333, 0.1819], ["N", 0.5, 0.0, 0.1819], ["N", 0.6667, 0.3333, 0.1819], ["N", 0.8333, 0.6667, 0.1819], ["N", 0.8333, 0.1667, 0.1819], ["Ga", 0.0, 0.5, 0.2241], ["Ga", 0.1667, 0.8333, 0.2241], ["Ga", 0.0, 0.0, 0.2241], ["Ga", 0.1667, 0.3333, 0.2241], ["Ga", 0.3333, 0.6667, 0.2241], ["Ga", 0.3333, 0.1667, 0.2241], ["Ga", 0.5, 0.5, 0.2241], ["Ga", 0.6667, 0.8333, 0.2241], ["Ga", 0.5, 0.0, 0.2241], ["Ga", 0.6667, 0.3333, 0.2241], ["Ga", 0.8333, 0.6667, 0.2241], ["Ga", 0.8333, 0.1667, 0.2241], ["N", 0.1667, 0.6667, 0.2379], ["N", 0.3333, 1.0, 0.2379], ["N", 0.1667, 0.1667, 0.2379], ["N", 0.3333, 0.5, 0.2379], ["N", 0.5, 0.8333, 0.2379], ["N", 0.5, 0.3333, 0.2379], ["N", 0.6667, 0.6667, 0.2379], ["N", 0.8333, 1.0, 0.2379], ["N", 0.6667, 0.1667, 0.2379], ["N", 0.8333, 0.5, 0.2379], ["N", 0.0, 0.8333, 0.2379], ["N", 1.0, 0.3333, 0.2379], ["H", 0.3333, 1.0, 0.2599], ["H", 0.1667, 0.1667, 0.2599], ["H", 0.3333, 0.5, 0.2599], ["H", 0.5, 0.8333, 0.2599], ["H", 0.6667, 0.6667, 0.2599], ["H", 0.6667, 0.1667, 0.2599], ["H", 0.8333, 0.5, 0.2599], ["H", 0.0, 0.8333, 0.2599], ["H", 1.0, 0.3333, 0.2599], ["O", 0.9722, 0.1621, 0.692], ["O", 0.3901, 0.8479, 0.9072], ["Sn", 0.4681, 0.3997, 0.7159], ["Sn", 0.992, 0.8206, 0.6734], ["O", 0.6086, 0.8439, 0.8415], ["Sn", 0.0173, 0.3244, 0.9371], ["O", 0.6925, 0.8623, 0.9608], ["O", 0.8083, 0.0226, 0.7397], ["O", 0.6797, 0.1805, 0.7439], ["O", 0.8083, 0.1753, 0.8498], ["O", 0.5276, 0.5723, 0.8111], ["Ta", 0.8431, 0.1972, 0.7225], ["O", 0.9726, 0.461, 0.9596], ["O", 0.1592, 0.8579, 0.6453], ["O", 0.3885, 0.0159, 0.7715], ["O", 0.4199, 0.1418, 0.9091], ["O", 0.0264, 0.4975, 0.6441], ["O", 0.4954, 0.1611, 0.688], ["O", 0.1915, 0.4756, 0.9126], ["Ta", 0.7755, 0.4015, 0.8103], ["O", 0.8244, 0.5879, 0.8001], ["O", 0.8774, 0.1596, 0.9617], ["O", 0.8829, 0.3501, 0.9088], ["O", 0.5465, 0.0842, 0.8657], ["O", 0.6948, 0.9855, 0.9129], ["Sn", 0.6475, 0.6588, 0.6715], ["O", 0.95, 0.7581, 0.8497], ["Sn", 0.2798, 0.8123, 0.7849], ["Sn", 0.9779, 0.1833, 0.8257], ["Ta", 0.0674, 0.7367, 0.874], ["O", 0.6603, 0.3704, 0.907], ["O", 0.507, 0.9885, 0.9601], ["O", 0.4887, 0.4741, 0.9608], ["Sn", 0.0127, 0.8266, 0.9377], ["O", 0.5011, 0.5275, 0.645], ["O", 0.1594, 0.011, 0.6893], ["O", 0.1078, 0.2993, 0.7954], ["O", 0.0051, 0.7047, 0.7036], ["Ta", 0.9832, 0.8681, 0.8138], ["Ta", 0.3689, 0.5139, 0.9355], ["O", 0.9416, 0.4135, 0.8011], ["O", 0.2753, 0.6316, 0.8006], ["O", 0.3602, 0.1851, 0.9621], ["Ta", 0.5401, 0.1882, 0.7648], ["O", 0.2789, 0.5093, 0.7488], ["Sn", 0.177, 0.4796, 0.8703], ["Sn", 0.813, 0.9971, 0.6688], ["O", 0.8884, 0.8664, 0.9127], ["O", 0.9799, 0.3358, 0.7436], ["Sn", 0.633, 0.0299, 0.8286], ["O", 0.6684, 0.8302, 0.6457], ["Sn", 0.8297, 0.481, 0.9349], ["O", 0.8109, 0.3113, 0.6941], ["O", 0.1085, 0.6445, 0.7608], ["O", 0.7534, 0.3985, 0.8497], ["Ta", 0.7998, 0.9106, 0.7708], ["Ta", 0.1757, 0.5032, 0.6621], ["Sn", 0.1152, 0.4606, 0.7756], ["O", 0.9852, 0.9664, 0.777], ["Ta", 0.3605, 0.9731, 0.8891], ["O", 0.1909, 0.3765, 0.9614], ["Sn", 0.1553, 0.1796, 0.6727], ["O", 0.9605, 0.6482, 0.9093], ["O", 0.6564, 0.3523, 0.9603], ["O", 0.3624, 0.6023, 0.855], ["O", 0.6816, 0.3189, 0.6419], ["O", 0.8516, 0.6494, 0.959], ["O", 0.4751, 0.0166, 0.6439], ["O", 0.2892, 0.3398, 0.6964], ["O", 0.6869, 0.0439, 0.6919], ["O", 0.2508, 0.8636, 0.8569], ["O", 0.0262, 0.0313, 0.8327], ["Sn", 0.1702, 0.7099, 0.7202], ["O", 0.1606, 0.8965, 0.9023], ["O", 0.6368, 0.1929, 0.804], ["O", 0.4936, 0.6702, 0.9158], ["O", 0.3016, 0.1561, 0.646], ["O", 0.1338, 0.8469, 0.8019], ["O", 0.825, 0.8371, 0.6894], ["O", 0.9919, 0.0181, 0.646], ["O", 0.3629, 0.7836, 0.7437], ["O", 0.0977, 0.2925, 0.8581], ["O", 0.3012, 0.8712, 0.6952], ["O", 0.7853, 0.1363, 0.6428], ["O", 0.4477, 0.8764, 0.8116], ["O", 0.6229, 0.3863, 0.7818], ["Ta", 0.8533, 0.9969, 0.9313], ["Ta", 0.3332, 0.0117, 0.6701], ["O", 0.3886, 0.3756, 0.9131], ["O", 0.8337, 0.6863, 0.6464], ["O", 0.1692, 0.5522, 0.6996], ["O", 0.516, 0.5209, 0.7517], ["O", 0.3775, 0.6674, 0.9619], ["Ta", 0.666, 0.1921, 0.6696], ["Sn", 0.5258, 0.8485, 0.9375], ["Sn", 0.7255, 0.2592, 0.8804], ["O", 0.9946, 0.1619, 0.9143], ["O", 0.5111, 0.6679, 0.7045], ["O", 0.6407, 0.5038, 0.6948], ["O", 0.7819, 0.7836, 0.8065], ["O", 0.9848, 0.9713, 0.9615], ["O", 0.3168, 0.6525, 0.6439], ["Ta", 0.4606, 0.6966, 0.8224], ["O", 0.1603, 0.827, 0.9604], ["O", 0.7959, 0.0429, 0.8014], ["O", 0.1599, 0.3319, 0.645], ["Ta", 0.6643, 0.5961, 0.7829], ["Ta", 0.4815, 0.2989, 0.9344], ["Ta", 0.45, 0.6667, 0.7422], ["O", 0.7656, 0.7336, 0.7538], ["O", 0.4499, 0.2424, 0.7382], ["O", 0.5711, 0.7696, 0.7748], ["O", 0.0741, 0.5772, 0.8625]]}, "definitions": "The barrier for holes is the channel's valence edge less the insulator's, and that for electrons is the insulator's conduction edge less the channel's. By our own rule, the glass's valence edge passes over one filled level for every 20 anions, which in oxides usually puts it 0.2 to 0.7 eV under the highest, and with nitrogen can put it further. Its conduction edge passes over up to as many empty levels that are spread over fewer than ten atoms.", "run_times": ["r²SCAN and HSE06 on the channel's crystal (4 atoms): 11 s on 16 vCPUs (Intel Xeon).", "melt, quench and vibrations of the glass with PET-MAD, 6 runs (104 atoms): 1,680 to 3,561 s each on 4 vCPUs (AMD EPYC).", "r²SCAN relaxation of the glass in the DFT code, 6 runs (104 atoms): 320 to 1,345 s each on 16 vCPUs (Intel Xeon).", "levels of the glass in the DFT code, once with HSE06 and twice with dielectric-dependent PBE0, 6 runs (104 atoms): 347 to 1,735 s each on 16 vCPUs (Intel Xeon).", "melt and quench of the insulator on the channel with PET-MAD, 10 runs (281 atoms): 1,075 to 1,643 s each on 16 vCPUs (AMD EPYC).", "r²SCAN relaxation of the stack in the DFT code, 10 runs (371 atoms): 473 to 1,008 s each on 16 vCPUs (Intel Xeon)."]}